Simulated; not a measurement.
{"material": "amorphous SiO₂/largely crystalline HfO₂ with an oxide layer of 75% Nb and 25% Li", "family": "dipole layers between amorphous silica and largely crystalline hafnia", "design": {"dopant": "Li", "codopant": "Nb", "share": 75}, "added_cations_1e14_per_cm2": {"Li": 1.81, "Nb": 5.44}, "method": "Learned potentials made this structure. NEP89 quenched the two films, and PET-MAD relaxed them, and then, with every mass set to 25 u, melted the middle of the stack at 5000 K, held it at 3200 K for 4.5 ps, cooled it to 1400 K in 9 ps and then to 100 K, and relaxed it. r²SCAN at 500 eV (PAW, Γ point, dipole correction) then relaxed it for up to 12 steps, towards 0.12 eV/Å. Atoms tagged 0 stayed where the potentials put them, and those tagged 2 moved as one body. The undoped stacks' and crystalline oxides' values were calculated beforehand in the DFT code, with the same PAW files. A threshold shift is the vacuum step of a blank, which is the same stack with a layer of HfO₂, less this stack's.", "check_against_measurements": "This method missed its check: for six elements, differences between mean shifts were 0.32 V off, where 0.25 was allowed and predicting no change gives 0.44. That supports a large change's direction, and not its size. The other quantities are unchecked. No measured shift was compared for Li. No measured shift was compared for Nb.", "limits": "There is no silicon channel, gate metal or fixed charge, and the layer was put at the interface by hand. The potentials have no explicit long-range electrostatics. PET-MAD's energies favour large dipoles more than r²SCAN's do, so it probably exaggerates differences between layers. The slab's free faces can set its gap. The melt's height is fixed by an assumed volume for each oxide, which the added thickness mostly repeats.", "note": "This is one small glass. Its step scatters from glass to glass by 0.6 to 1.2 V, depending on the layer, so only the mean of many is a prediction. A state's shares are as the DFT code divides it among the atoms, and another division would give other shares.", "zero_of_the_shifts": "The blank only adds HfO₂ to HfO₂, which should shift nothing, yet its vacuum step lies 0.26 ± 0.05 V from that of the stack with no layer, for an unknown cause. So the zero of these shifts is unsure by about that much, and those from the blank were mostly more negative than the measured ones.", "threshold_shift_of_all_cells_V": {"mean": -0.38, "standard_error": 0.066, "cells": 128, "mean_from_the_stack_with_no_layer": -0.116}, "r2SCAN": {"vacuum_step_hafnia_less_silica_eV": -2.044, "slab_gap_eV": 1.913, "highest_filled_state_shares": {"O": 0.93, "Si": 0.05, "Hf": 0.0, "Li": 0.02, "Nb": 0.0}, "lowest_empty_state_shares": {"O": 0.33, "Si": 0.01, "Hf": 0.01, "Li": 0.0, "Nb": 0.64}, "threshold_shift_V": 0.767, "largest_force_left_eV_per_angstrom": 0.106, "dopants": {"Li": {"effective_coordination_number": 1.87, "oxygen_bond_angstrom": 1.827, "share_of_its_oxygens_on_Si": 0.75, "share_of_its_oxygens_on_Hf": 0.25}, "Nb": {"effective_coordination_number": 4.78, "oxygen_bond_angstrom": 1.929, "share_of_its_oxygens_on_Si": 0.31, "share_of_its_oxygens_on_Hf": 0.58}}, "Si_O_Si_bridges": 43, "oxygens_on_one_Si": 10, "O_O_bonds": 0}, "structure_from_the_learned_potentials": {"cell_angstrom": [10.5, 10.5, 29.0], "elements": "O O O O O O Si O Si Si Si O O O O O Si Si Si O O O O O O Si Si Si O O O Si O O O O Si O O O O Si O O O O Si Si O O Si Si O O Si O O O O O Si Si Si Si O O O Si O O O Si O O Hf O O Hf Hf Hf O O O Hf O O O O Hf O O O Hf O O Hf O O O O Hf O Hf O O Hf O O O O O O Hf Hf Hf O Hf Hf O O O Hf Hf O Hf O O O Hf O Hf O O O O O O O O Hf Hf O O Hf Li O Li O Nb Nb Nb Nb O O O O O Nb O O Nb O O O O O O O", "tags": "010001100100101110101101100111011110100001101111011100001100000110101010222211121121122122122121222111221222211122111111122211121211212121222211111111111111111111111111", "positions_angstrom": [[2.609, 7.785, 8.116], [7.366, 4.395, 11.423], [5.663, 5.964, 8.332], [4.306, 8.141, 6.167], [8.296, 1.01, 6.004], [4.956, 8.098, 13.53], [8.035, 0.39, 11.091], [8.242, 5.737, 7.327], [5.286, 4.387, 8.266], [9.808, 6.15, 13.13], [10.488, 8.053, 6.281], [6.395, 3.799, 7.257], [3.536, 2.461, 11.766], [2.153, 3.563, 5.547], [5.081, 3.736, 9.743], [1.274, 9.911, 9.242], [3.816, 2.733, 10.16], [8.825, 5.439, 5.841], [1.292, 8.319, 8.928], [3.838, 4.085, 7.604], [4.317, 1.279, 9.58], [2.689, 8.419, 12.305], [0.274, 1.742, 5.837], [8.339, 1.984, 11.433], [4.142, 5.583, 13.589], [6.728, 1.001, 6.334], [0.624, 3.317, 6.081], [3.713, 9.181, 13.374], [7.746, 6.586, 9.673], [9.386, 10.371, 10.36], [6.477, 1.127, 7.962], [5.572, 0.388, 9.077], [9.257, 6.856, 14.512], [6.679, 0.035, 10.228], [5.955, 2.074, 11.926], [6.797, 8.0, 7.351], [0.87, 3.488, 9.293], [1.538, 8.068, 5.763], [9.853, 0.628, 8.032], [2.889, 5.972, 6.092], [6.051, 10.086, 5.91], [1.183, 7.99, 12.003], [0.501, 1.963, 9.834], [4.785, 4.361, 5.187], [4.302, 10.461, 12.505], [2.486, 3.397, 9.594], [4.588, 1.533, 12.606], [0.054, 0.495, 9.44], [9.567, 6.902, 5.543], [0.102, 4.623, 10.035], [5.404, 6.612, 13.208], [7.439, 5.996, 11.178], [9.976, 4.324, 5.512], [4.895, 9.647, 8.232], [7.15, 6.618, 8.145], [6.222, 2.207, 5.35], [9.505, 4.619, 13.604], [1.009, 7.634, 10.387], [7.487, 4.775, 5.078], [0.604, 3.731, 7.636], [3.409, 4.463, 6.07], [5.507, 8.925, 6.913], [6.265, 3.812, 5.636], [7.276, 2.961, 12.157], [0.089, 9.055, 12.549], [0.049, 7.833, 7.933], [7.223, 3.224, 13.845], [2.859, 7.511, 6.532], [8.801, 6.537, 11.902], [9.984, 9.557, 5.932], [6.007, 6.562, 11.695], [9.77, 0.587, 6.425], [8.873, 3.596, 21.908], [1.88, 8.847, 21.915], [7.123, 10.26, 22.393], [3.623, 1.201, 23.922], [7.152, 2.159, 19.945], [3.642, 0.916, 18.728], [1.759, 8.894, 19.78], [5.375, 2.348, 23.496], [0.084, 6.922, 16.993], [3.648, 4.808, 20.253], [3.628, 8.892, 23.873], [9.245, 8.359, 16.401], [2.064, 2.16, 18.288], [1.876, 6.125, 22.105], [7.126, 6.451, 23.917], [5.703, 7.062, 18.734], [7.124, 5.01, 22.392], [1.875, 3.597, 21.911], [9.23, 3.817, 15.92], [5.378, 3.594, 21.909], [3.624, 10.26, 22.396], [0.073, 4.663, 20.332], [8.874, 8.844, 21.911], [7.092, 5.637, 18.25], [0.126, 6.451, 23.92], [5.373, 0.873, 22.108], [7.125, 1.202, 23.918], [7.107, 9.803, 20.174], [10.391, 5.975, 18.655], [0.128, 2.279, 19.88], [8.874, 2.348, 23.493], [3.626, 3.642, 23.867], [0.134, 10.152, 20.269], [1.877, 7.596, 23.497], [1.875, 0.874, 22.107], [0.124, 1.202, 23.92], [3.627, 6.449, 23.918], [3.607, 10.041, 20.305], [7.107, 4.685, 20.198], [3.647, 2.273, 20.221], [0.125, 10.261, 22.396], [3.625, 5.01, 22.391], [8.968, 8.853, 19.583], [8.501, 6.952, 19.118], [5.394, 3.332, 19.833], [1.889, 3.514, 19.819], [6.858, 1.359, 16.249], [8.869, 1.509, 18.399], [4.825, 1.9, 14.175], [5.376, 7.597, 23.493], [1.875, 2.347, 23.495], [0.124, 8.893, 23.871], [5.254, 8.724, 19.745], [3.356, 7.648, 19.472], [7.831, 9.321, 17.807], [8.875, 0.872, 22.105], [3.726, 5.942, 18.494], [5.373, 8.845, 21.908], [0.349, 0.901, 18.258], [3.337, 6.139, 16.456], [5.376, 6.122, 22.103], [2.109, 10.116, 18.165], [7.122, 8.893, 23.868], [0.34, 7.521, 19.85], [7.125, 3.644, 23.869], [3.097, 9.564, 14.749], [0.122, 3.644, 23.866], [0.125, 5.012, 22.393], [8.876, 7.597, 23.496], [8.876, 6.124, 22.105], [10.187, 9.43, 17.982], [6.978, 0.641, 18.217], [9.988, 6.253, 9.875], [8.02, 10.142, 12.512], [1.856, 9.404, 15.943], [5.294, 1.99, 18.233], [3.242, 4.892, 15.116], [8.083, 5.269, 15.077], [6.058, 2.723, 15.374], [9.469, 10.015, 13.831], [1.598, 3.974, 14.822], [4.295, 3.638, 15.86], [6.634, 5.988, 14.094], [6.796, 4.309, 16.294], [0.811, 6.564, 12.746], [10.488, 2.865, 15.021], [1.824, 5.078, 18.464], [0.113, 9.37, 15.274], [8.865, 3.114, 19.812], [5.161, 9.998, 18.26], [5.265, 4.643, 18.296], [9.879, 1.439, 13.919], [7.948, 6.512, 16.561], [0.408, 1.72, 16.371], [8.897, 4.378, 18.407], [8.169, 9.376, 14.954]]}, "structure_after_r2SCAN": {"cell_angstrom": [10.5, 10.5, 29.0], "elements": "O O O O O O Si O Si Si Si O O O O O Si Si Si O O O O O O Si Si Si O O O Si O O O O Si O O O O Si O O O O Si Si O O Si Si O O Si O O O O O Si Si Si Si O O O Si O O O Si O O Hf O O Hf Hf Hf O O O Hf O O O O Hf O O O Hf O O Hf O O O O Hf O Hf O O Hf O O O O O O Hf Hf Hf O Hf Hf O O O Hf Hf O Hf O O O Hf O Hf O O O O O O O O Hf Hf O O Hf Li O Li O Nb Nb Nb Nb O O O O O Nb O O Nb O O O O O O O", "tags": "010001100100101110101101100111011110100001101111011100001100000110101010222211121121122122122121222111221222211122111111122211121211212121222211111111111111111111111111", "positions_angstrom": [[2.609, 7.785, 8.116], [7.441, 4.423, 11.355], [5.663, 5.964, 8.332], [4.306, 8.141, 6.167], [8.296, 1.01, 6.004], [5.053, 8.114, 13.506], [8.071, 0.388, 11.04], [8.242, 5.737, 7.327], [5.286, 4.387, 8.266], [9.926, 6.123, 13.043], [10.488, 8.053, 6.281], [6.395, 3.799, 7.257], [3.584, 2.452, 11.774], [2.153, 3.563, 5.547], [5.088, 3.743, 9.746], [1.3, 9.923, 9.208], [3.834, 2.733, 10.16], [8.825, 5.439, 5.841], [1.302, 8.333, 8.905], [3.838, 4.085, 7.604], [4.34, 1.277, 9.589], [2.794, 8.415, 12.234], [0.274, 1.742, 5.837], [8.384, 1.988, 11.335], [4.236, 5.609, 13.468], [6.728, 1.001, 6.334], [0.624, 3.317, 6.081], [3.822, 9.2, 13.282], [7.806, 6.616, 9.638], [9.429, 10.348, 10.345], [6.477, 1.127, 7.962], [5.583, 0.38, 9.071], [9.389, 6.81, 14.441], [6.706, 0.018, 10.206], [6.01, 2.118, 11.843], [6.797, 8.0, 7.351], [0.884, 3.495, 9.287], [1.538, 8.068, 5.763], [9.853, 0.628, 8.032], [2.889, 5.972, 6.092], [6.051, 10.086, 5.91], [1.283, 7.982, 11.956], [0.512, 1.968, 9.83], [4.785, 4.361, 5.187], [4.429, 10.445, 12.378], [2.499, 3.38, 9.598], [4.681, 1.515, 12.54], [0.078, 0.501, 9.421], [9.567, 6.902, 5.543], [0.147, 4.641, 10.044], [5.506, 6.636, 13.145], [7.532, 6.024, 11.136], [9.976, 4.324, 5.512], [4.895, 9.647, 8.232], [7.15, 6.618, 8.145], [6.222, 2.207, 5.35], [9.596, 4.594, 13.487], [1.058, 7.63, 10.355], [7.487, 4.775, 5.078], [0.604, 3.731, 7.636], [3.409, 4.463, 6.07], [5.507, 8.925, 6.913], [6.265, 3.812, 5.636], [7.345, 2.981, 12.064], [0.187, 9.047, 12.494], [0.049, 7.833, 7.933], [7.319, 3.216, 13.757], [2.859, 7.511, 6.532], [8.905, 6.554, 11.843], [9.984, 9.557, 5.932], [6.111, 6.616, 11.639], [9.77, 0.587, 6.425], [8.911, 3.558, 21.786], [1.918, 8.809, 21.793], [7.162, 10.222, 22.272], [3.662, 1.163, 23.8], [7.195, 2.148, 19.833], [3.694, 0.909, 18.603], [1.794, 8.882, 19.646], [5.413, 2.31, 23.374], [0.164, 6.915, 16.902], [3.703, 4.79, 20.128], [3.667, 8.854, 23.752], [9.326, 8.354, 16.312], [2.113, 2.153, 18.171], [1.914, 6.087, 21.984], [7.164, 6.413, 23.796], [5.741, 7.047, 18.621], [7.163, 4.972, 22.27], [1.914, 3.559, 21.789], [9.334, 3.809, 15.809], [5.416, 3.556, 21.788], [3.663, 10.222, 22.275], [0.107, 4.629, 20.213], [8.913, 8.807, 21.79], [7.139, 5.639, 18.12], [0.165, 6.413, 23.798], [5.412, 0.835, 21.986], [7.164, 1.164, 23.796], [7.144, 9.771, 20.072], [10.449, 5.962, 18.546], [0.179, 2.255, 19.762], [8.912, 2.31, 23.371], [3.665, 3.605, 23.746], [0.181, 10.133, 20.164], [1.916, 7.558, 23.376], [1.914, 0.837, 21.985], [0.163, 1.165, 23.798], [3.665, 6.411, 23.796], [3.644, 10.027, 20.183], [7.148, 4.672, 20.071], [3.698, 2.254, 20.098], [0.163, 10.224, 22.274], [3.664, 4.972, 22.27], [9.012, 8.829, 19.489], [8.552, 6.938, 18.997], [5.44, 3.328, 19.702], [1.933, 3.494, 19.698], [6.988, 1.336, 16.155], [8.922, 1.502, 18.295], [4.969, 1.823, 14.114], [5.414, 7.559, 23.372], [1.914, 2.31, 23.374], [0.163, 8.855, 23.749], [5.287, 8.709, 19.618], [3.392, 7.648, 19.308], [7.904, 9.331, 17.711], [8.913, 0.834, 21.984], [3.774, 5.93, 18.362], [5.412, 8.807, 21.787], [0.394, 0.898, 18.13], [3.374, 6.112, 16.33], [5.414, 6.084, 21.981], [2.162, 10.111, 18.038], [7.161, 8.856, 23.746], [0.391, 7.497, 19.744], [7.164, 3.606, 23.748], [3.187, 9.656, 14.626], [0.16, 3.606, 23.745], [0.163, 4.974, 22.271], [8.914, 7.559, 23.375], [8.914, 6.086, 21.984], [10.256, 9.41, 17.906], [7.038, 0.633, 18.106], [10.047, 6.264, 9.779], [8.054, 10.175, 12.478], [1.95, 9.426, 15.827], [5.344, 1.989, 18.096], [3.321, 4.888, 14.964], [8.195, 5.25, 14.981], [6.178, 2.702, 15.283], [9.534, 9.997, 13.746], [1.704, 3.921, 14.685], [4.419, 3.656, 15.678], [6.734, 5.979, 14.009], [6.902, 4.294, 16.208], [0.937, 6.552, 12.706], [10.579, 2.846, 14.882], [1.871, 5.06, 18.369], [0.178, 9.404, 15.213], [8.913, 3.103, 19.688], [5.219, 9.989, 18.155], [5.307, 4.63, 18.156], [9.935, 1.428, 13.813], [8.024, 6.504, 16.456], [0.469, 1.711, 16.251], [8.943, 4.363, 18.294], [8.239, 9.298, 14.849]]}, "run_times": ["melt and quench of 2 cells with the learned potential PET-MAD, 64 runs (168 atoms): 2,368 to 6,025 s each on 4 vCPUs (AMD EPYC, Intel Xeon).", "r²SCAN relaxation, 128 runs (168 atoms): 86 to 1,017 s each on 16 vCPUs (AMD EPYC, Intel Xeon).", "HSE06 single point, 4 runs (168 atoms): 381 to 480 s each on 16 vCPUs (AMD EPYC)."]}